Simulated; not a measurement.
{"formula": "Hf2CuAl3", "space_group": "R-3m", "property": "electric field gradients and quadrupole couplings", "method": {"name": "r²SCAN", "program": "dft", "known_error": "In our tests on 74 crystals, none a known magnet or with a U, 83 quadrupole couplings lay typically 10% from the measured ones, but small ones can be far off, and in four salts with nearly degenerate d orbitals Fe's Mössbauer splittings were mostly 1.6 to 3 times too large."}, "notes": ["The gradients are for atoms at rest. Vzz is the tensor's principal value of largest size. A coupling is the size of eQVzz/h, for the isotope's tabulated quadrupole moment Q (Stone, IAEA, INDC(NDS)-0833, 2021).", "Spin–orbit coupling is left out, which can move the gradients at and beside Hf. In our tests it moved some heavy elements' by next to nothing, and Bi's in Bi₂Se₃ by over half.", "The gradients are those of the magnetic state, whose order, uneven filling of the orbitals or slight distortion can give a site a gradient or an asymmetry that the structure's symmetry forbids. Where it makes a site's atoms differ, the largest is given. An NQR line leaves out the hyperfine field of that order, which would split it."], "caution": "Some of these results are doubtful; see the notes after them.", "values": {"sites": {"Hf": {"Vzz_1e21_V_per_m2": -4.4, "asymmetry": 0.0, "isotope": "177Hf", "quadrupole_coupling_size_MHz": 358, "highest_NQR_line_MHz": 76.8}, "Cu": {"Vzz_1e21_V_per_m2": 2.14, "asymmetry": 0.0, "Vzz_axis": "along c", "isotope": "63Cu", "quadrupole_coupling_size_MHz": 11.4, "highest_NQR_line_MHz": 5.7}, "Al": {"Vzz_1e21_V_per_m2": 0.94, "asymmetry": 0.71, "isotope": "27Al", "quadrupole_coupling_size_MHz": 3.33, "highest_NQR_line_MHz": 0.926}}}, "structure": {"cell": {"a": 5.243, "c": 12.404}, "sites": [["Hf", "6c", 0, 0, 0.3752], ["Cu", "3a", 0, 0, 0], ["Al", "9d", 0.5, 0, 0.5]], "relaxed_in": "r²SCAN", "starting_structure": "a calculated one from the Materials Project"}, "ground_state": {"method": "r²SCAN", "program": "dft", "energy_above_hull_meV_per_atom": 0, "magnetic_order": "ferromagnetic", "kind_of_order_is_decided_in_this_method": false}, "notes_on_the_results": {"notes": ["By Löwdin's projections, Cu's d orbitals hold 9.66 electrons, and dxy + dx²−y² − (dxz + dyz)/2 − dz² is 0.00, with z along the axis of Vzz. These counts move charge from anions to cations, so they compare only between sites with like neighbours, and to about 0.03 electron. A positive imbalance makes Vzz more positive, but uneven p orbitals, which aren't counted, often outweigh it.", "At Hf and Al, a coarser mesh of k-points may change the gradient by up to a quarter, or by 0.04 × 10²¹ V/m² where it is small.", "The remaining notes are on the crystal's structure and ground state.", "The magnetic order is undecided, since the lowest states are too close to rank with confidence. DFT often gives a metal weak moments that the real one lacks, so this one's may not be real."]}, "run_times": {"this_property": ["r²SCAN single point with electric field gradients, 2 runs (6 atoms, spin-polarised): 26 s (2,000 k-points) and 50 s (16×16×16 k-mesh) on 16 vCPUs (AMD EPYC).", "r²SCAN single point (6 atoms, 1,024 k-points, spin-polarised): 62 s on 4 vCPUs (AMD EPYC).", "Together these used 24 vCPU-minutes."]}}